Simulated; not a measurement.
{"formula": "Ta2CS2", "space_group": "P-3m1", "property": "optical response and colour of a metal", "method": {"name": "r²SCAN+rVV10", "program": "dft", "known_error": "In our tests on 21 metals, its reflectance near 633 nm missed the measured one by 4 percentage points in the median, but by 19 to 28 in copper, TiN and AuAl₂, and in an earlier test by 38 in VN."}, "notes": ["The spectrum is that of independent particles, without local fields or spin–orbit coupling. The free electrons' damping isn't calculated, but taken as 0.1 eV. The transitions between bands are smeared by 0.1 eV, and their lifetimes, which would smooth peaks and dips, are left out.", "A reflectance is a flat surface's at normal incidence, and the colour is that of its mirror reflection in daylight. They and ε are means over polarisations. The film is free-standing and has that mean ε, and the sunlight is AM1.5G. The sphere is far smaller than the wavelength, and a value for a range is a mean over photon energy. The dip is the lowest clear local minimum from 390 to 750 nm, and its place is only rough.", "Local fields would change ε most for light polarised perpendicular to its layers.", "The lowest plasmon is taken as the first energy at which ε₁ rises through zero with an ε₂ under 2, or under 5 if that zero is sharp. The strongest peak of energy loss can lie far higher."], "values": {"unscreened_plasma_energy_of_free_electrons_eV": 4.13, "least_unscreened_plasma_energy_over_polarisations_eV": 1.03, "polarisation_of_plasmon_and_onset": "across c", "lowest_plasmon_eV": 1.91, "interband_onset_eV": null, "width_of_clear_window_above_plasmon_eV": 0.0, "reflectance_percent": {"450 nm": 33, "550 nm": 27, "633 nm": 22, "650 nm": 26}, "permittivity_at_633_nm": {"ε1": 6.3, "ε2": 2.5}, "dip_in_reflectance": {"wavelength_nm": 620, "reflectance_percent": 22}, "interband_ε2": {"0.5 eV": 55, "0.75 eV": 25, "1 eV": 6.9, "1.25 eV": 3.3, "1.5 eV": 2.6, "2 eV": 2.4, "3 eV": 11, "5 eV": 12}, "colour_CIELAB": {"L*": 59, "a*": -2, "b*": -9, "C*": 10}, "sunlight_absorbed_by_an_opaque_piece_percent": 51, "daylight_through_a_10_nm_film_percent": 59, "width_of_hyperbolic_range_eV": 1.13, "absorption_of_a_small_sphere_in_water_um2_per_um3": {"400 to 700 nm": 13, "700 to 1350 nm": 12}, "mean_interband_ε2_from_800_to_2500_nm": 16}, "structure": {"cell": {"a": 3.275, "c": 8.623}, "sites": [["Ta", "2d", "1/3", "2/3", 0.1369], ["C", "1a", 0, 0, 0], ["S", "2d", "1/3", "2/3", 0.6769]], "relaxed_in": "r²SCAN+rVV10", "starting_structure": "a calculated one from the Materials Project"}, "ground_state": {"method": "r²SCAN+rVV10", "program": "dft", "energy_above_hull_meV_per_atom": 14, "magnetic_order": "none"}, "notes_on_the_results": {"notes": ["The free electrons' plasma energy is 4.13 eV (5.0 across c and 1.0 along c). The plasmon is given for light polarised across c, where the crystal conducts best. With the transitions between bands, the lowest plasmon lies at 1.91 eV, where that polarisation's ε₁ rises through zero and ε₂, with the free electrons' part, is 2.3. With such a loss a zero counts only if its width is under a fifth of its energy, and this one's is 0.24 eV, which depends on the assumed damping. By axis, the lowest plasmons are: 1.91 eV across c and none under 8 eV (a zero at 0.23 eV is too damped) along c.", "Up to 8 eV, the mean ε₂ of the transitions between bands has local peaks of 56 at 0.5 eV, 13 at 3.4 eV and 14 at 4.8 eV. For light polarised across c, the ε₂ of the transitions between bands is already over 1 at 0.3 eV, the lowest energy that is looked at, so no onset is given. It is over 1 at the plasmon, so no clear window, in which it would stay under 1, opens there.", "At 633 nm, by axis, ε is 0.98 + 2.4i across c and 17 + 2.7i along c. Depending on the polarisation, it reflects 15% across c and 37% along c, a contrast of 23 points by the unrounded values.", "Between 0.5 and 5 eV, a small sphere of it in water absorbs with its most prominent peak at 1.73 eV, where its cross-section for each volume is 49 μm² per μm³ and ε is −3.3 + 2.5i for the polarisation that absorbs most. The sphere's plasmon needs ε₁ near −3.5 and a small ε₂.", "From 0.64 eV to 1.77 eV the crystal is hyperbolic: ε₁ is negative for one polarisation and positive for another, and in both larger in size than ε₂. The loss matters least at 1.20 eV, where ε is −21 + 6.1i across c and 14 + 1.7i along c. Its lower end is set by the negative ε₁, where ε is −77 + 78i across c. Its upper end is set by the negative ε₁, where ε is −2.4 + 2.4i across c.", "The remaining notes are on the crystal's structure and ground state.", "The crystal lies 14 meV per atom above another structure of this formula, one from our own calculations in space group P3m1."]}, "run_times": {"this_property": ["r²SCAN+rVV10 single point with independent-particle optics (5 atoms, 845 k-points, 35 empty bands): 4.5 min on 4 vCPUs (Intel Xeon)."]}}